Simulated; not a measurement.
{"formula": "La3AgSiTe7", "space_group": "P6_3", "property": "electric field gradients and quadrupole couplings", "method": {"name": "r²SCAN+rVV10", "program": "dft", "known_error": "In our tests on 74 crystals, 83 quadrupole couplings of various elements lay typically 10% from the measured ones, and within 25% four times in five, though small ones can be far off."}, "notes": ["The gradients are for atoms at rest. Vzz is the tensor's principal value of largest size. A coupling is the size of eQVzz/h, for the isotope's tabulated quadrupole moment Q (Stone, IAEA, INDC(NDS)-0833, 2021). A site's number counts its element's sites in the structure's order.", "Spin–orbit coupling is left out, which can move the gradients at and beside Te. In our tests it moved some heavy elements' by next to nothing, and Bi's in Bi₂Se₃ by over half.", "The remaining notes are on the crystal's structure and ground state.", "r²SCAN+rVV10 puts Cu's and Ag's filled d levels too high, so such a compound's gap is typically 0.6 to 1.1 eV too narrow, and can close.", "With spin–orbit coupling a gap in r²SCAN+rVV10 is usually too narrow, so it needn't be nearer the real one than the gap without."], "caution": "Some of these results are doubtful; see the notes after them.", "values": {"sites": {"Ag": {"Vzz_1e21_V_per_m2": 14.7, "asymmetry": 0.0}, "La": {"Vzz_1e21_V_per_m2": -5.29, "asymmetry": 0.83, "Vzz_axis": "at 26° to its shortest bond (to Te)", "isotope": "139La", "quadrupole_coupling_size_MHz": 26.3, "highest_NQR_line_MHz": 5.22}, "Si": {"Vzz_1e21_V_per_m2": -0.67, "asymmetry": 0.0}, "Te1": {"Vzz_1e21_V_per_m2": 42.0, "asymmetry": 0.0}, "Te2": {"Vzz_1e21_V_per_m2": 11.5, "asymmetry": 0.51}, "Te3": {"Vzz_1e21_V_per_m2": 43.9, "asymmetry": 0.04}}}, "structure": {"cell": {"a": 11.551, "c": 6.553}, "sites": [["Ag", "2a", 0, 0, 0], ["La", "6c", 0.1283, 0.3562, 0.0327], ["Si", "2b", "1/3", "2/3", 0.6221], ["Te", "2b", "1/3", "2/3", 0.2425], ["Te", "6c", 0.0962, 0.2672, 0.5195], ["Te", "6c", 0.1027, 0.5823, 0.7731]], "relaxed_in": "r²SCAN+rVV10", "starting_structure": "a guess, made by putting other elements into another crystal's structure, and relaxing or resizing it with learned potentials"}, "ground_state": {"method": "r²SCAN+rVV10", "program": "dft", "energy_above_hull_meV_per_atom": 0, "magnetic_order": "none"}, "notes_on_the_results": {"notes": ["Where the asymmetry is near 1, Vzz's sign and axis say little.", "The remaining notes are on the crystal's structure and ground state.", "The ground state's band edges weren't searched for again with spin–orbit coupling, so its gap with that may be too wide."]}, "run_times": {"this_property": ["r²SCAN+rVV10 single point with electric field gradients (24 atoms, 96 k-points): 31 s on 16 vCPUs (AMD EPYC)."]}}